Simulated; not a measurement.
{"formula": "Ba3SrIrO6", "space_group": "R-3c", "property": "refractive index and optical absorption", "method": {"name": "r²SCAN by independent particles, moved to HSE06's gap, without excitons, local fields, phonons or spin–orbit coupling", "program": "dft", "known_error": "We have no test on magnets, and in our tests on 54 other crystals with direct gaps over 1.2 eV, it missed the refractive index measured below the gap by 3% on average."}, "notes": ["Spin–orbit coupling, which is left out, may change the gap and this spectrum.", "The onsets share the error of HSE06's gap. In our one test on a magnet of a 4d or 5d metal HSE06's gap was about 2 eV wider than the measured one, and in 44 magnetic insulators of 3d metals it missed by 0.7 eV on average.", "The remaining notes are on the crystal's structure and ground state.", "The magnetic orders were compared without spin–orbit coupling, which is strong on Ir, and can change which is lowest.", "r²SCAN can choose the wrong magnetic order, or give one to a crystal that really has none."], "caution": "Some of these results are doubtful; see the notes after them.", "structure": {"cell": {"a": 10.271, "c": 12.127}, "sites": [["Ba", "18e", 0.3638, 0, 0.25], ["Sr", "6a", 0, 0, 0.25], ["Ir", "6b", 0, 0, 0], ["O", "36f", 0.0198, 0.1721, 0.4]], "relaxed_in": "r²SCAN", "starting_structure": "a guess, made by putting other elements into another crystal's structure, and relaxing or resizing it with learned potentials"}, "values": {"refractive_index_at_long_wavelengths": 2.22, "electronic_permittivity": 4.92, "refractive_index_at_589_nm": 1.88, "refractive_index_at_589_nm_by_polarisation": {"across c": 1.84, "along c": 1.98}, "birefringence_at_long_wavelengths": 0.142, "birefringence_at_589_nm": 0.272, "abbe_number": null, "onset_of_direct_absorption_at_1_per_μm_eV": 1.5, "onset_above_band_gap_eV": 0.12, "onset_of_direct_absorption_at_10_per_μm_eV": 1.57, "direct_absorption_at_589_nm_per_μm": 0.26, "efficiency_of_an_ideal_solar_cell_0.5_μm_thick_by_direct_absorption_percent": 17.1}, "ground_state": {"method": "r²SCAN", "program": "dft", "energy_above_hull_meV_per_atom": 0, "magnetic_order": "ferromagnetic", "kind_of_order_is_decided_in_this_method": false}, "notes_on_the_results": {"notes": ["Every transition is moved up by 1.20 eV, which makes the least direct gap 1.38 eV, as in HSE06. That is also its band gap.", "The transition across r²SCAN's least direct gap, at Γ, is forbidden or nearly so: its Kane energy 2|p|²/m is under 0.01 eV. No transition at that point up to 3.0 eV higher has a mean Kane energy of 1 eV.", "The polarisations' onsets lie close together: their spread, from where one reaches 1 per μm to where all do, is 0.05 eV.", "Up to 8 eV, the mean ε₂, smoothed, has peaks of 4.0 at 1.7 eV, 2.0 at 4.1 eV and 4.7 at 6.6 eV.", "Light of 589 nm lies above the direct gap, so the index there is the real part of a complex one, which we haven't tested and which can change fast with the wavelength. The mean index rises by 0.6006 from 656 to 486 nm, for an Abbe number of 1.5, which doesn't count, since the crystal absorbs at or near those wavelengths.", "Sunlight (AM1.5G) offers 33.8 mA/cm² above the band gap of 1.38 eV, of which a film 500 nm thick on a mirror, with no reflection at its front, absorbs 17.5. With only the radiative loss of a perfect absorber with that gap, a film's efficiency would be 17.1%. That is as uncertain as the absorption near the edge.", "The shift exceeds the gap that it corrects, so the strength of the absorption near the edge is uncertain. Where that absorption is strong, the index is uncertain too, even at long wavelengths. In a magnet one shift for all transitions is crude, and those within an ion's own shell, which colour many such crystals, are missing. Its magnetic order, with its orbitals, has less symmetry than the given structure, and so adds to any difference between polarisations. Domains, or warmth, would average that part out. If p, d or f levels of Ir form a band edge, spin–orbit coupling mixes them, which can brighten a weak or forbidden transition, though not one that parity forbids.", "The order of its spins splits polarisations that the given structure makes alike, so the spread of the onsets is unsure, and the birefringence may owe something to that order.", "HSE06 can hold up moments and open a false gap in a compound of a 4d or 5d metal that is really a metal, as many ruthenates and molybdates are.", "The remaining notes are on the crystal's structure and ground state.", "The magnetic order is undecided, since the lowest states are too close to rank with confidence.", "A distortion to a lower symmetry strains the crystal by up to 0.7% and shifts atoms by up to 0.04 Å, which is averaged out in the structure that is given.", "Without a U, the gap in r²SCAN of a compound with moments on an open d shell can be several times too narrow."]}, "run_times": {"this_property": ["HSE06 single point with band energies (22 atoms, 16 k-points, bands at 2 k-points, spin-polarised): 92 s on 16 vCPUs (AMD EPYC).", "r²SCAN single point with independent-particle optics, 2 runs (22 atoms, 108 k-points, spin-polarised): 68 s (1 k-point for the optics, 77 empty bands) and 18 min (125 empty bands) on 16 vCPUs (AMD EPYC).", "Together these used 5.5 vCPU-hours."]}}